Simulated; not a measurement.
{"formula": "RbNaRuO4", "space_group": "P2_1/m", "property": "refractive index and optical absorption", "method": {"name": "r²SCAN by independent particles, moved to HSE06's gap, without excitons, local fields, phonons or spin–orbit coupling", "program": "dft", "known_error": "We have no test on magnets, and in our tests on 54 other crystals with direct gaps over 1.2 eV, it missed the refractive index measured below the gap by 3% on average."}, "notes": ["The onsets share the error of HSE06's gap. In our one test on a magnet of a 4d or 5d metal HSE06's gap was about 2 eV wider than the measured one, and in 44 magnetic insulators of 3d metals it missed by 0.7 eV on average.", "The remaining notes are on the crystal's structure and ground state.", "r²SCAN can choose the wrong magnetic order, or give one to a crystal that really has none."], "caution": "Some of these results are doubtful; see the notes after them.", "structure": {"cell": {"a": 6.01, "b": 6.004, "c": 7.419, "beta": 106.86}, "sites": [["Rb", "2e", 0.2269, 0.25, 0.4456], ["Na", "2e", 0.3107, 0.25, 0.9621], ["Ru", "2e", 0.7666, 0.25, 0.8415], ["O", "2e", 0.9289, 0.25, 0.6771], ["O", "2e", 0.9527, 0.25, 0.0724], ["O", "4f", 0.4341, 0.5236, 0.1983]], "relaxed_in": "r²SCAN", "starting_structure": "a calculated one from the Alexandria database"}, "values": {"refractive_index_at_long_wavelengths": 1.84, "electronic_permittivity": 3.38, "refractive_index_at_589_nm": 1.92, "refractive_index_at_589_nm_by_polarisation": {"at 11° from b": 1.88, "at 9° from c": 1.9, "nearly perpendicular to the bc plane": 1.98}, "birefringence_at_long_wavelengths": 0.09, "birefringence_at_589_nm": 0.101, "abbe_number": null, "onset_of_direct_absorption_at_1_per_μm_eV": 2.69, "onset_above_band_gap_eV": 0.05, "onset_of_direct_absorption_at_10_per_μm_eV": 2.83, "direct_absorption_at_589_nm_per_μm": 0, "efficiency_of_an_ideal_solar_cell_0.5_μm_thick_by_direct_absorption_percent": 6.8}, "ground_state": {"method": "r²SCAN", "program": "dft", "energy_above_hull_meV_per_atom": 59, "magnetic_order": "antiferromagnetic"}, "notes_on_the_results": {"notes": ["Every transition is moved up by 1.33 eV, which makes the least direct gap 2.64 eV, as in HSE06. That is also its band gap.", "The transition across r²SCAN's least direct gap is forbidden or nearly so: its Kane energy 2|p|²/m is under 0.01 eV. The first transition at that point whose mean Kane energy is 1 eV or more lies 2.20 eV higher.", "The polarisations' onsets lie close together: their spread, from where one reaches 1 per μm to where all do, is 0.04 eV.", "Up to 10 eV, the mean ε₂, smoothed by 0.1 eV, has 6 peaks, of which the lowest in energy and the most prominent are 0.89 at 2.8 eV, 4.2 at 4.9 eV, 3.9 at 6.6 eV and 5.2 at 8.1 eV.", "The mean index rises by 0.1070 from 656 to 486 nm, for an Abbe number of 8.6, which doesn't count, since the crystal absorbs at or near those wavelengths.", "Sunlight (AM1.5G) offers 4.6 mA/cm² above the band gap of 2.64 eV, of which a film 500 nm thick on a mirror, with no reflection at its front, absorbs 3.2. With only the radiative loss of a perfect absorber with that gap, a film's efficiency would be 6.8%. That is as uncertain as the absorption near the edge.", "The shift exceeds the gap that it corrects, so the strength of the absorption near the edge is uncertain. Where that absorption is strong, the index is uncertain too, even at long wavelengths. In a magnet one shift for all transitions is crude, and those within an ion's own shell, which colour many such crystals, are missing.", "The remaining notes are on the crystal's structure and ground state.", "Without a U, the gap in r²SCAN of a compound with moments on an open d shell can be several times too narrow.", "The ground state leaves out spin–orbit coupling, which is strong on Ru, and can change or remove the moments, and with them the order and any gap."]}, "run_times": {"this_property": ["HSE06 single point with band energies (28 atoms, 18 k-points, bands at 7 k-points, spin-polarised): 87 s on 32 vCPUs (Intel Xeon).", "r²SCAN single point with independent-particle optics (28 atoms, 72 k-points, 36-point k-mesh for the optics, 237 bands, k·p interpolation between the k-points, spin-polarised): 2.2 min on 16 vCPUs (Intel Xeon).", "r²SCAN single point with independent-particle optics (28 atoms, 72 k-points, 1 k-point for the optics, 59 empty bands, spin-polarised): 2.2 min on 16 vCPUs (Intel Xeon).", "Together these used 1.9 vCPU-hours."]}}